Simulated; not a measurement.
{"formula": "MgGa2GeN4", "space_group": "I-42m", "property": "large polarons", "method": {"name": "r²SCAN, by Fröhlich's model and Feynman's solution of it, from the band masses, the Born charges and the vibrations at Γ", "program": "dft", "known_error": "In our tests on six simple semiconductors and halides, the electrons' coupling lay within 20% of the value that follows from measurements in five (listed by Devreese, arXiv:cond-mat/0004497) and was half of it in CuCl (whose measured phonon we took from memory), and holes, edges of d or f bands and compounds of Pb, Bi or Po weren't tested."}, "notes": ["Masses are in electron masses, at the polar phonons' energy from each band edge, and α is the Fröhlich coupling. The model leaves out short-range forces, which can trap a carrier whatever its α.", "The remaining notes are on the crystal's structure and ground state.", "The gap in r²SCAN is typically 20 to 30% too narrow, by our tests."], "values": {"electron_frohlich_coupling": 0.492, "electron_polaron_binding_meV": 46, "electron_polaron_mass_m_e": 0.24, "hole_frohlich_coupling": 1.39, "hole_polaron_binding_meV": 130, "hole_polaron_mass_m_e": null, "mean_longitudinal_polar_phonon_meV": 92}, "structure": {"cell": {"a": 4.574, "c": 8.815}, "sites": [["Mg", "2a", 0, 0, 0], ["Ga", "4d", 0, 0.5, 0.25], ["Ge", "2b", 0, 0, 0.5], ["N", "8i", 0.2319, 0.2319, 0.3742]], "relaxed_in": "r²SCAN", "starting_structure": "a calculated one from the Alexandria database"}, "ground_state": {"method": "r²SCAN", "program": "dft", "energy_above_hull_meV_per_atom": 24, "magnetic_order": "none"}, "notes_on_the_results": {"notes": ["ε∞ is 5.13 and ε₀ is 9.30, and 1/ε∞ − 1/ε₀, as a mean over directions, is 0.0874. The longitudinal polar modes that screen most lie between 82 and 97 meV.", "Electrons, at Γ: the conductivity mass is 0.22, and α uses ⟨√m⟩² = 0.21. Summed over the polar modes, α is 0.49, and with a mean phonon of 92 meV the length √(ħ/2mω) is 13.9 Å. The polaron is bound by 45.6 meV, and its mass is 0.24.", "Holes, at Γ: the conductivity mass is 1.2, and α uses ⟨√m⟩² = 1.7. Summed over the polar modes, α is 1.39, and with a mean phonon of 92 meV the length √(ħ/2mω) is 4.9 Å. That is only a few atomic spacings, so the model's values are rough. The polaron is bound by 130 meV, and its mass is 1.7. With the band's anisotropy, the coupling adds to the polaron's mass, to first order, as α = 1.62 would in a round band. By direction and band, the masses run from about 0.49 to 5.7 or more, so one mass stands for them only roughly. The band is no ellipsoid, and by a rough estimate its warping could change the polaron's mass by over a fifth. So the polaron's mass counts as no value.", "Each band within 0.12 eV of an edge is calculated out to 0.4 Å⁻¹ from it, and interpolated smoothly between the calculated directions. The conductivity mass is from the carriers' mean squared speed in those bands, by Boltzmann's weights. Their kT is set to two fifths of the phonons' energy, so that a parabolic band's current would be carried at that energy.", "For the coupling and the range of masses, a band is taken as a parabola in each direction, which understates α and the polaron's mass where it flattens further out. Where it doesn't reach the phonons' energy, the parabola is fitted where it comes nearest to that, and is rough. In the coupling, a split-off band counts by its Boltzmann factor at 300 K, or is left out if it's over 0.04 eV away and flat in some direction. A polaron's mass is the conductivity mass times the factor that Feynman's whole solution gives for the ellipsoid that best fits its band."]}, "run_times": {"this_property": ["r²SCAN DFPT Γ-point phonons, permittivity and Born charges with their ground state (8 atoms, 147 k-points, further k-points of its own for the field's response): 18 s on 16 vCPUs (AMD EPYC).", "r²SCAN single point with band energies (8 atoms, 5×5×5 k-mesh, bands at 49 k-points): 9 s on 4 vCPUs (AMD EPYC).", "Together these used 5.4 vCPU-minutes."]}}